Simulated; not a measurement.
{"material": "amorphous LaAlO₃", "defect": "Ge in place of La", "method": "These results are calculated by density functional theory, in the hybrid HSE06 unless a key names another functional. The film is modelled by 6 periodic cells, with no surface, which were chosen from 8 for a low energy and a wide gap. First the learned potential PET-MAD-S 1.6 quenched them from the melt at about 60 K/ps, with springs to keep hot anions from pairing. r²SCAN then aged each by keeping whichever of over 100 local disturbances lowered it, and r²SCAN+rVV10 relaxed it to zero stress. Plain r²SCAN then relaxed its atoms once more. Each site is a random La atom of a cell. The film only relaxes about the defect, and isn't melted or annealed with it, so an impurity that was there during growth may be bonded otherwise. Our plane-wave PAW DFT code relaxed each charge at fixed volume and spin, first in r²SCAN (500 eV) from distorted starts and from the neighbouring charges' structures, and then in HSE06 (450 eV) from the best of those, at the k-point (¼, ¼, ¼), with Γ too for the band edges. Spin–orbit coupling and zero-point motion are left out. Charged cells have Kumagai and Oba's correction, and vertical levels that of Gake et al., both in our own code, with the film's dielectric constants from perturbation theory in r²SCAN, at Γ in one to three of its cells.", "known_error": "In our tests, mostly on vacancies, H and main-group guests in oxides and nitrides, a site's thermodynamic level in HSE06 moved by 0.05 eV in VASP at the same structures (root mean square), by 0.2 in a cell four times as large, and by 0.2 with 60% more starts, which moved a mean of six sites by 0.1. Most hardly moved, and a few by 1 eV or more. Those starts moved HSE06's vertical levels by 0.4 eV, and formation energies in both HSE06 and r²SCAN by 0.2, apart from two sites in Si₃N₄. Where we compared them, HSE06's gaps of such cells lay from about 1.5 eV under measured ones (SiO₂ and AlN) to about 1 over (Nb₂O₅), so whether a level near an edge is in a real film's gap isn't settled.", "check_against_measurements": "In HSE06, eleven vertical levels in amorphous oxides were 0.9 eV from measured absorption, photoemission and detrapping energies (root mean square), which misses our bar of 0.6, though an absorption also has the attraction that these leave out. The error in a change was 1.2 eV, against 2.1 for predicting none. HSE06's thermodynamic levels in two silicate glasses failed against redox potentials in melts: under 80% of pairs were in order, and changes were worse than predicting none. A melt compensates each charge and these cells don't, and the errors follow the defect's charge, by about 1 eV for each unit.", "definitions": "A level is the Fermi level at which two relaxed charges are equal in energy, whatever barrier lies between them. A vertical level keeps the atoms of its first charge, and has no attraction between electron and hole. Each method's edges are its own highest filled and lowest empty levels of the same cell with nothing added. They can be tail states, and they and the film's own traps can lie on the miscoordinated atoms that a fast quench leaves. U is the level at which a charge gains an electron less that at which it loses one. It is given only at sites where every carrier is on or beside the defect, and the spin on the Ge changes in both steps with no bond between anions made or broken, so its mean needn't be the difference of the mean levels. A carrier counts as spread if under about half of it lies in a sphere of 15 atoms' volume. So small a cell can't hold a shallow, hydrogen-like state. A state with no unpaired electron is spin-restricted. Each method has its own state of each charge, which is the lowest that it found, except that one with a spread carrier has to be 0.7 eV lower to count, and one with a carrier trapped elsewhere 0.5 eV. Charges that weren't tried can be lower, as the film itself can trap further carriers. A bond is any contact within 0.45 Å of the covalent radii's sum that no third atom bridges at over 80°. Formation energies have the Fermi level at the method's own valence edge, and exchange atoms with Ge and double hcp La. They leave out what the glass itself gained, where undoing the defect shows a gain. If the Ge held all the change, its formal valence would be the charge plus 3. An atom's spin or share is that in its Voronoi cell.", "charges_tried": ["+1", "0", "−1"], "site": "3 of 6", "place_angstrom": [10.05, 4.83, 7.87], "bonds_of_the_La_that_was_there_in_r2scan": "O at 2.29, O at 2.36, O at 2.36, O at 2.41, O at 2.52, O at 2.65, O at 2.71 Å", "the_host_cells_atoms_by_number_of_bonds_in_r2scan": {"Al": {"4": 19, "5": 2}, "La": {"6": 5, "7": 14, "8": 1, "9": 1}, "O": {"3": 23, "4": 38, "5": 2}}, "structure_before_relaxing_made_from_the_r2scan_host": {"lattice_angstrom": [[11.332, 0.289, -0.009], [0.288, 11.696, -0.043], [-0.014, -0.048, 11.391]], "positions_angstrom": {"Al1": [4.22, 6.89, 7.41], "Al2": [6.36, 9.76, 7.39], "Al3": [9.14, 10.61, 2.64], "Al4": [6.61, 5.69, 11.42], "Al5": [6.02, 2.15, 4.17], "Al6": [5.39, 3.03, 1.18], "Al7": [9.27, 9.07, 5.25], "Al8": [6.73, 0.78, 8.24], "Al9": [10.69, 9.24, 0.41], "Al10": [2.46, 10.74, 2.76], "Al11": [7.41, 11.11, 5.25], "Al12": [1.83, 2.21, 9.28], "Al13": [9.64, 5.77, 4.71], "Al14": [2.27, 3.76, 0.57], "Al15": [2.52, 9.67, 0.08], "Al16": [8.37, 2.14, 6.21], "Al17": [7.69, 10.4, 10.29], "Al18": [0.33, 8.42, 3.4], "Al19": [1.83, 5.72, 2.81], "Al20": [10.42, 1.6, 8.35], "Al21": [4.08, 7.48, 1.73], "La22": [7.16, 7.53, 2.71], "La23": [0.74, 7.24, 6.71], "La24": [10.28, 5.28, 1.05], "La25": [4.07, 8.84, 4.82], "La26": [1.41, 10.44, 8.62], "La27": [11.18, 1.09, 0.65], "La28": [5.16, 8.24, 10.09], "La29": [1.58, 6.44, 10.12], "La30": [5.7, 11.02, 2.06], "La31": [7.32, 6.85, 6.57], "La32": [8.86, 7.44, 9.9], "La33": [4.57, 4.0, 8.62], "La34": [3.71, 0.55, 6.22], "La35": [1.33, 3.65, 6.16], "La36": [4.19, 0.34, 10.24], "La37": [11.36, 0.13, 5.2], "La38": [4.44, 5.01, 4.81], "La39": [2.5, 2.06, 3.14], "La40": [8.19, 2.7, 10.36], "La41": [8.75, 2.63, 3.09], "O42": [0.9, 5.41, 8.15], "O43": [11.14, 5.66, 5.6], "O44": [5.4, 5.62, 7.05], "O45": [6.68, 6.4, 9.81], "O46": [0.99, 8.23, 8.74], "O47": [1.59, 5.32, 1.06], "O48": [2.4, 3.65, 10.2], "O49": [7.17, 2.9, 5.22], "O50": [5.68, 11.31, 8.11], "O51": [2.44, 10.52, 6.48], "O52": [1.12, 2.66, 1.25], "O53": [5.78, 10.42, 5.69], "O54": [2.11, 4.34, 3.9], "O55": [7.66, 9.73, 2.36], "O56": [4.38, 2.38, 4.61], "O57": [1.89, 9.23, 3.41], "O58": [7.91, 9.44, 6.34], "O59": [3.21, 10.84, 1.17], "O60": [9.77, 1.91, 5.15], "O61": [5.22, 8.37, 7.45], "O62": [3.37, 9.92, 9.95], "O63": [4.96, 8.77, 2.56], "O64": [3.75, 3.53, 1.46], "O65": [8.91, 7.47, 4.58], "O66": [0.89, 0.22, 2.89], "O67": [9.0, 2.55, 7.82], "O68": [10.5, 9.46, 2.22], "O69": [1.67, 1.52, 5.32], "O70": [3.71, 6.55, 9.04], "O71": [6.22, 3.98, 11.37], "O72": [3.38, 6.54, 3.02], "O73": [3.4, 4.09, 6.66], "O74": [10.83, 7.5, 11.33], "O75": [9.23, 0.47, 2.06], "O76": [9.17, 9.74, -0.37], "O77": [10.13, 1.41, 10.04], "O78": [1.7, 0.75, 10.23], "O79": [11.07, 11.86, 7.42], "O80": [11.04, 9.12, 5.07], "O81": [8.59, 5.1, 5.97], "O82": [5.89, 6.99, 4.61], "O83": [8.08, 6.33, 0.85], "O84": [9.42, 4.93, 10.08], "O85": [7.49, 0.6, 6.64], "O86": [9.46, 3.07, 0.93], "O87": [0.76, 9.86, 11.37], "O88": [0.43, 2.48, 8.23], "O89": [7.25, 9.23, 8.97], "O90": [6.58, 0.5, 3.95], "O91": [6.18, 2.37, 8.69], "O92": [3.1, 7.04, 6.08], "O93": [3.8, 11.29, 3.76], "O94": [7.56, 0.32, 9.71], "O95": [3.06, 8.03, 0.41], "O96": [5.42, 6.73, 0.87], "O97": [9.02, 10.65, 4.44], "O98": [5.25, 1.35, 0.69], "O99": [0.45, 6.73, 3.13], "O100": [9.46, 4.92, 3.2], "O101": [3.29, 1.79, 8.36], "O102": [9.52, 7.13, 7.76], "O103": [6.15, 10.3, -0.23], "O104": [6.32, 3.06, 2.68], "Ge105": [10.05, 4.83, 7.87]}}, "gap_in_hse06_ev": 5.32, "gap_in_r2scan_ev": 4.25, "levels": [{"charges": "+1/0", "above_valence_edge_in_hse06_ev": 4.23, "below_conduction_edge_in_hse06_ev": 1.09, "above_valence_edge_in_r2scan_ev": 3.4}, {"charges": "0/−1", "above_valence_edge_in_hse06_ev": 2.91, "below_conduction_edge_in_hse06_ev": 2.41, "above_valence_edge_in_r2scan_ev": 2.04}, {"charges": "+1/−1", "above_valence_edge_in_hse06_ev": 3.57, "below_conduction_edge_in_hse06_ev": 1.75, "above_valence_edge_in_r2scan_ev": 2.72}], "vertical_levels": [{"from_charge": "0", "to_charge": "+1", "above_valence_edge_in_hse06_ev": 1.97, "below_conduction_edge_in_hse06_ev": 3.35}, {"from_charge": "0", "to_charge": "−1", "above_valence_edge_in_hse06_ev": 5.02, "below_conduction_edge_in_hse06_ev": 0.31}, {"from_charge": "−1", "to_charge": "0", "above_valence_edge_in_hse06_ev": 0.47, "below_conduction_edge_in_hse06_ev": 4.85}], "u_by_charge_in_hse06_ev": {"0": -1.33}, "states_in_hse06": [{"charge": "+1", "unpaired_electrons": 0, "lowest_of_the_charges_tried_at_fermi_levels": "below 3.57 eV", "formation_energy_in_r2scan_ev": 1.55, "correction_included_in_hse06_ev": -0.06, "bonds_of_the_added_Ge": "O at 1.76, O at 1.76, O at 1.77, O at 1.77 Å", "unpaired_electrons_tried_in_either_method": [0], "starts": {"HSE06": 1, "r²SCAN": 9}, "largest_force_ev_per_angstrom": 0.025, "relaxed_positions_of_atoms_that_moved_over_0.15_angstrom": {"Al2": [6.59, 9.62, 7.31], "Al5": [6.09, 2.43, 4.23], "Al8": [6.93, 0.89, 8.1], "Al11": [7.41, 11.4, 5.07], "Al13": [10.33, 6.22, 4.05], "Al16": [8.55, 2.58, 6.34], "Al20": [10.3, 1.45, 8.49], "La23": [0.91, 7.17, 6.67], "La24": [10.26, 5.12, 0.84], "La25": [4.27, 8.89, 4.85], "La31": [7.48, 6.3, 6.26], "La33": [4.33, 3.93, 8.49], "La35": [0.78, 3.55, 6.21], "La36": [4.51, 0.4, 10.05], "La38": [4.11, 5.05, 4.86], "La40": [8.05, 2.57, 10.39], "O42": [0.37, 5.26, 8.25], "O43": [11.1, 5.87, 5.53], "O49": [7.34, 3.25, 5.19], "O50": [5.9, 11.25, 7.94], "O53": [6.09, 10.32, 5.55], "O54": [1.92, 4.35, 3.84], "O56": [4.45, 2.56, 4.75], "O58": [8.03, 8.81, 6.47], "O60": [9.93, 2.1, 5.29], "O65": [8.99, 7.4, 4.32], "O67": [8.67, 2.04, 8.07], "O73": [2.89, 4.33, 6.71], "O75": [9.34, 0.49, 2.25], "O77": [10.04, 1.27, 10.19], "O81": [9.2, 4.28, 6.9], "O82": [5.98, 6.85, 4.53], "O84": [9.44, 4.79, 9.85], "O85": [7.44, 0.83, 6.39], "O88": [0.29, 2.34, 8.29], "O90": [6.61, 0.78, 3.82], "O91": [5.95, 2.26, 8.69], "O94": [7.4, 0.33, 9.75], "O98": [5.4, 1.39, 0.64], "O100": [9.77, 4.9, 3.09], "O102": [9.29, 6.75, 7.84], "O104": [6.33, 3.24, 2.68], "Ge105": [9.98, 5.16, 8.22]}}, {"charge": "0", "unpaired_electrons": 1, "carriers": "on or beside the defect", "formation_energy_in_r2scan_ev": 4.94, "bonds_of_the_added_Ge": "O at 1.82, O at 1.83, O at 1.92, O at 2.03, La at 3.09 Å", "atoms_with_most_spin": [{"atom": "Ge105", "spin": 0.41}, {"atom": "O81", "spin": 0.17, "from_the_added_atom_angstrom": 1.9, "bonds": "Al at 1.85, Ge at 1.92, La at 2.36 Å"}, {"atom": "O42", "spin": 0.15, "from_the_added_atom_angstrom": 2.0, "bonds": "Ge at 2.03, La at 2.35, La at 2.36, La at 2.76 Å"}], "other_minima": [{"uncorrected_energy_over_this_in_hse06_ev": 0.08, "unpaired_electrons": 1}], "unpaired_electrons_tried_in_either_method": [1], "starts": {"HSE06": 2, "r²SCAN": 18}, "largest_force_ev_per_angstrom": 0.033, "relaxed_positions_of_atoms_that_moved_over_0.15_angstrom": {"Al2": [6.57, 9.63, 7.33], "Al5": [6.04, 2.38, 4.1], "Al8": [6.94, 0.86, 8.11], "Al11": [7.36, 11.4, 5.07], "Al13": [10.31, 6.2, 4.09], "Al16": [8.41, 2.68, 6.34], "Al20": [10.36, 1.43, 8.43], "La24": [10.27, 5.14, 0.8], "La25": [4.14, 8.95, 4.94], "La26": [1.61, 10.47, 8.54], "La31": [7.43, 6.39, 6.37], "La33": [4.42, 3.94, 8.56], "La35": [0.9, 3.57, 6.32], "La36": [4.49, 0.36, 10.07], "La37": [11.17, 0.33, 5.19], "La38": [4.16, 5.05, 4.87], "O42": [0.58, 5.43, 8.33], "O49": [7.25, 3.19, 5.06], "O50": [5.91, 11.24, 7.96], "O51": [2.8, 10.46, 6.52], "O53": [6.06, 10.31, 5.57], "O54": [1.93, 4.35, 3.88], "O56": [4.4, 2.54, 4.62], "O58": [8.04, 8.88, 6.51], "O60": [9.85, 2.23, 5.31], "O65": [8.99, 7.42, 4.36], "O67": [8.75, 2.03, 8.0], "O73": [3.04, 4.16, 6.74], "O75": [9.38, 0.51, 2.36], "O77": [10.09, 1.28, 10.14], "O81": [8.57, 4.42, 6.98], "O82": [5.99, 6.73, 4.51], "O84": [9.46, 4.86, 9.83], "O85": [7.36, 0.86, 6.39], "O88": [0.42, 2.24, 8.29], "O90": [6.54, 0.71, 3.79], "O91": [6.03, 2.27, 8.68], "O100": [9.74, 4.94, 3.05], "O102": [9.48, 6.77, 7.79], "O104": [6.35, 3.18, 2.57], "Ge105": [10.01, 5.05, 8.09]}}, {"charge": "−1", "unpaired_electrons": 0, "carriers": "on or beside the defect", "lowest_of_the_charges_tried_at_fermi_levels": "above 3.57 eV", "formation_energy_in_r2scan_ev": 6.98, "correction_included_in_hse06_ev": 0.16, "bonds_of_the_added_Ge": "O at 1.78, O at 1.83 Å", "unpaired_electrons_tried_in_either_method": [0, 2], "starts": {"HSE06": 1, "r²SCAN": 42}, "largest_force_ev_per_angstrom": 0.022, "relaxed_positions_of_atoms_that_moved_over_0.15_angstrom": {"Al3": [9.16, 10.66, 2.82], "Al4": [6.76, 5.74, 11.53], "Al7": [9.34, 8.97, 5.56], "Al13": [10.07, 6.05, 4.12], "Al19": [1.68, 5.69, 2.79], "La24": [10.3, 5.15, 0.75], "La27": [11.05, 1.1, 0.76], "La29": [1.62, 6.59, 10.19], "La31": [7.52, 6.28, 6.07], "La32": [9.11, 7.66, 9.38], "La33": [4.33, 3.91, 8.49], "La35": [0.83, 3.53, 6.06], "La38": [4.11, 5.04, 4.87], "La40": [8.04, 2.57, 10.39], "La41": [8.81, 3.08, 3.24], "O42": [0.11, 5.62, 8.63], "O43": [11.0, 5.75, 5.57], "O44": [5.38, 5.48, 6.98], "O45": [7.04, 6.63, 10.03], "O53": [5.6, 10.41, 5.7], "O56": [4.39, 2.5, 4.71], "O58": [7.69, 9.41, 6.19], "O60": [9.84, 2.04, 5.28], "O65": [9.11, 7.67, 4.33], "O67": [8.81, 2.34, 7.95], "O73": [2.85, 4.29, 6.74], "O75": [9.31, 0.54, 2.32], "O80": [11.16, 9.2, 5.14], "O81": [8.41, 5.28, 4.38], "O83": [8.14, 6.06, 1.2], "O84": [9.37, 4.66, 9.93], "O88": [0.24, 2.62, 8.39], "O91": [5.94, 2.24, 8.73], "O97": [9.09, 10.64, 4.62], "O99": [0.33, 6.77, 3.26], "O100": [10.46, 4.74, 2.96], "O101": [3.13, 1.78, 8.28], "O102": [9.6, 7.92, 7.09], "Ge105": [10.1, 4.71, 8.3]}}]}